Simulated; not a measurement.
{"formula": "KNaNbCl6", "space_group": "P-31c", "property": "magnetic ground state among collinear orders", "method": {"name": "r²SCAN+rVV10", "program": "dft", "known_error": "On insulators without a U in our tests, it told rightly whether a magnet has a net moment or is an antiferromagnet in 124 of 135, missed measured ordered moments by 0.4 μB on average, and gave an order to 9 of 22 that really have none. Its competing phases and elements may have used any of our builds. Put on one zero, their energies agreed within 0.13 meV per atom in nine of ten, but about one magnetic run in fifty ended in another state."}, "notes": ["The moments are spins alone, and a site's is that within a sphere whose radius is about 0.4 of its atom's shortest bond. That holds only a third to three quarters of a 4d or 5d ion's spin.", "Without a U, the gap in r²SCAN+rVV10 of a compound with moments on an open d shell can be several times too narrow."], "caution": "Some of these results are doubtful; see the notes after them.", "structure": {"cell": {"a": 6.832, "c": 12.67}, "sites": [["K", "2b", 0, 0, 0], ["Na", "2c", "1/3", "2/3", 0.25], ["Nb", "2d", "2/3", "1/3", 0.25], ["Cl", "12i", 0.037, 0.3867, 0.6382]], "relaxed_in": "r²SCAN+rVV10", "starting_structure": "a calculated one from the Alexandria database"}, "values": {"magnetic_order": "ferromagnetic", "kind_of_order_is_decided_in_this_method": false, "net_moment_μB_per_formula_unit": 1.0, "magnetisation_T": 0.046, "site_moments_μB": {"Nb": 0.64}, "list_of_orders_from_another_structure_or_filling": [{"order": "parallel spins", "energy_meV_per_magnetic_atom": 0}, {"order": "spins opposed in half of the Nb–Nb pairs at 6.82 Å and all at 7.44 Å", "energy_meV_per_magnetic_atom": 0.2}, {"order": "spins opposed in half of the Nb–Nb pairs at 6.82 Å and none at 7.44 Å", "energy_meV_per_magnetic_atom": 0.4}, {"order": "spins opposed in none of the Nb–Nb pairs at 6.82 Å and all at 7.44 Å", "energy_meV_per_magnetic_atom": 0.5}, {"order": "spins opposed in all of the Nb–Nb pairs at 6.82 Å and none at 7.44 Å", "energy_meV_per_magnetic_atom": 1.3}]}, "ground_state": {"method": "r²SCAN+rVV10", "program": "dft", "energy_above_hull_meV_per_atom": 39}, "notes_on_the_results": {"notes": ["By their coarse meshes of k-points, the list's energies can be several meV off.", "The runs in the list of orders had another structure, spin state or filling of the orbitals than the ground state, so their energies don't measure the coupling of its spins.", "The magnetic order is undecided, since the lowest states are too close to rank with confidence. One of them has opposed spins and no net moment, and the values are for another.", "This is the lowest state found from 15 collinear starts. The list's distances and energies, per Nb, are from rougher runs with fewer k-points, on one structure close to the final one. With the two compared states relaxed and with the full k-points, the best other state lies 0.2 meV per Nb higher. In the rougher runs, an opposed order at +0.2 meV per Nb has a gap in r²SCAN+rVV10 that is 0.17 eV wider than parallel spins'. The list leaves out further states, from +1.5 up.", "Parallel spins gain 119 meV per Nb on leaving the crystal's symmetry, under which the electrons share a degenerate level's orbitals equally. That comes from filling some of those orbitals rather than others, together with the distortion, and mostly from the filling if the atoms hardly move.", "A distortion to a lower symmetry strains the crystal by up to 0.5% and shifts atoms by up to 0.03 Å, which is averaged out in the structure that is given. Before that averaging, Nb has 6 Cl (2 at 2.41, 2 at 2.43 and 2 at 2.44 Å)."]}}